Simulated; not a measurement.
{"formula": "Nb2Si2O8(SO4)", "space_group": "Cc", "property": "Pockels effect", "method": {"name": "r²SCAN perturbation theory for χ⁽²⁾, the Raman tensors, the Born charges and the vibrations at Γ, in a clamped cell at 0 K and at low optical frequency", "program": "The DFT code, with our own scripts for combining those by Veithen, Gonze and Ghosez's formula", "known_error": "In our tests on ten bulk crystals with gaps over 1.5 eV in r²SCAN, a main entry was typically 16% from the measured one and 0.6 to 1.3 times it, but three or four times off against films of AlN and GaN, and other entries were rougher."}, "notes": ["r is in Voigt's notation, with x along a, y along b and z normal to both. Symmetry gives the entries that aren't listed, and all change sign in the inverted crystal.", "Each largest value is over all polarisations of the light and directions of the field. The field's sense, which isn't given, is the one that makes r positive, and its parts' signs follow that.", "A field E changes the refractive index n by −n³rE/2.", "The electrons' and the ions' parts are given for the six largest entries only.", "The remaining notes are on the crystal's structure and ground state.", "In a wide-gap oxide of Ti, V, Nb, Ta, Mo or W, the gap in r²SCAN is typically 0 to 15% below the measured edge of absorption, by our tests."], "structure": {"cell": {"a": 15.338, "b": 8.8, "c": 9.1, "beta": 125.23}, "sites": [["Nb", "4a", 0, 0.233, 0], ["Nb", "4a", 0.2248, 0.2521, 0.6648], ["Si", "4a", 0.1117, 0.0326, 0.8315], ["Si", "4a", 0.2487, 0.3897, 0.3346], ["S", "4a", 0.4676, 0.1054, 0.8338], ["O", "4a", 0.0338, 0.1399, 0.8559], ["O", "4a", 0.031, 0.0678, 0.1514], ["O", "4a", 0.0646, 0.3324, 0.4955], ["O", "4a", 0.1374, 0.3239, 0.1627], ["O", "4a", 0.1803, 0.0788, 0.5012], ["O", "4a", 0.1839, 0.1389, 0.7979], ["O", "4a", 0.2534, 0.3614, 0.5148], ["O", "4a", 0.2533, 0.4292, 0.8053], ["O", "4a", 0.3495, 0.3054, 0.3564], ["O", "4a", 0.3775, 0.18, 0.8263], ["O", "4a", 0.4591, 0.0585, 0.3513], ["O", "4a", 0.4604, 0.1354, 0.6701]], "relaxed_in": "r²SCAN", "starting_structure": "a calculated one from the Materials Project"}, "values": {"largest_r_pm_per_V": 1.91, "largest_n3r_pm_per_V": 10.7, "largest_n3r_over_the_permittivity_along_the_field_pm_per_V": 1.15, "of_the_largest_r": {"light_polarised": "at θ = 50° from z and φ = 74° from x", "field": "at θ = 45° from z and φ = 71° from x", "electrons_part_pm_per_V": 0.0, "ions_part_pm_per_V": 1.91, "clamped_permittivity_along_the_field": 9.35, "vibrations_that_give_most": [{"frequency_cm-1": 255, "part_pm_per_V": 0.47, "kinetic_energy": "72% on O and 23% on Nb"}]}, "r_pm_per_V": {"r11": 1.62, "r23": 1.53, "r42": 1.2, "r33": 1.01, "r13": -0.82, "r31": 0.65, "r53": 0.49, "r62": 0.45, "r21": 0.19, "r51": 0.02}, "electrons_parts_pm_per_V": {"r11": -0.02, "r23": 0.04, "r42": 0.04, "r33": 0.09, "r13": 0.02, "r31": -0.29}, "ions_parts_pm_per_V": {"r11": 1.64, "r23": 1.49, "r42": 1.17, "r33": 0.92, "r13": -0.84, "r31": 0.94}, "refractive_indices_for_light_polarised": {"at θ = 12° from z and φ = 0° from x": 1.756, "along b": 1.791, "at θ = 78° from z and φ = 180° from x": 1.795}}, "ground_state": {"method": "r²SCAN", "program": "dft", "energy_above_hull_meV_per_atom": 0, "magnetic_order": "none"}, "notes_on_the_results": {"notes": ["The electrons' response keeps r²SCAN's own gap, which is about 3.7 eV on its k-mesh, though a mesh can miss the band edges. The cell is clamped, as above its acoustic resonances, so the part that a piezoelectric strain adds is left out.", "The product n³r is largest for about the same light and field as r.", "The ratio of n³r to the clamped permittivity along the field is largest for about the same light and field as r."]}, "run_times": {"this_property": ["r²SCAN DFPT Raman tensors and χ⁽²⁾ with their ground state (34 atoms, 2×2×2 k-mesh, further k-points of its own for the field's response): 2.6 min on 16 vCPUs (Intel Xeon).", "r²SCAN DFPT Γ-point phonons, permittivity and Born charges with their ground state (34 atoms, 3×3×3 k-mesh, further k-points of its own for the field's response): 2.9 min on 16 vCPUs (Intel Xeon).", "Together these used 89 vCPU-minutes."]}}